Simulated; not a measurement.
{"formula": "SrCa2S3", "space_group": "P-3m1", "property": "band gap", "method": {"name": "HSE06, without phonons or spin–orbit coupling, but for the values that name the coupling", "program": "dft", "known_error": "In our tests on 150 semiconductors to which it gave 1 to 4 eV, HSE06 missed the measured gap by 0.3 eV on average, and was up to about 1 eV too narrow in ionic ones."}, "values": {"band_gap_eV": 3.39, "gap_type": "indirect", "valence_top_at": "Γ", "conduction_bottom_at": "M", "least_direct_gap_eV": 4.16, "least_direct_gap_at": "M", "band_gap_with_spin_orbit_eV": 3.36}, "structure": {"cell": {"a": 4.109, "c": 10.075}, "sites": [["Sr", "1a", 0, 0, 0], ["Ca", "2d", "1/3", "2/3", 0.339], ["S", "1b", 0, 0, 0.5], ["S", "2d", "1/3", "2/3", 0.8215]], "relaxed_in": "r²SCAN", "starting_structure": "a calculated one from the Open Quantum Materials Database"}, "ground_state": {"method": "r²SCAN", "program": "dft", "energy_above_hull_meV_per_atom": 12, "band_gap_eV": 2.81, "magnetic_order": "none"}, "notes_on_the_results": {"notes": ["The gap with spin–orbit coupling is HSE06's, less the 0.03 eV that the coupling takes from the gap in r²SCAN on this structure."]}, "run_times": {"this_property": ["HSE06 single point (6 atoms, 72 k-points): 9 s on 16 vCPUs (AMD EPYC).", "r²SCAN+SOC single point with band energies (6 atoms, 72 k-points, with a search for the band edges over many further k-points): 8 s on 16 vCPUs (AMD EPYC).", "Together these used 4.5 vCPU-minutes.", "Of these, the runs added for a study of the band edges with spin–orbit coupling (methods run: r²SCAN+SOC) used 2.1 vCPU-minutes.", "A calculation may also rest on runs that weren't added for it."]}}